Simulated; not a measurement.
{"formula": "Ba7Fe7F34", "space_group": "C2/m", "property": "refractive index and optical absorption", "method": {"name": "r²SCAN+U by independent particles, moved to HSE06's gap, without excitons, local fields, phonons or spin–orbit coupling", "program": "dft", "known_error": "We have no test on magnets, and in our tests on 54 other crystals with direct gaps over 1.2 eV, it missed the refractive index measured below the gap by 3% on average."}, "notes": ["In a magnet one shift for all transitions is crude, and those within an ion's own shell, which colour many such crystals, are missing.", "The onsets share the error of HSE06's gap. In our tests on 44 magnetic insulators of 3d metals, HSE06 missed the measured gap, mostly an edge of absorption, by 0.7 eV on average, and was usually too wide.", "Coordinates of k are in the reciprocal axes of the conventional cell.", "The remaining notes are on the crystal's structure and ground state.", "In our tests on five chlorides and bromides, the gap in r²SCAN with a U was up to 1.5 eV too narrow. We have tested no fluoride, whose gap may be several eV too narrow.", "r²SCAN+U can choose the wrong magnetic order, or give one to a crystal that really has none."], "caution": "Some of these results are doubtful; see the notes after them.", "values": {"refractive_index_at_long_wavelengths": 1.57, "electronic_permittivity": 2.45, "refractive_index_at_589_nm": 1.59, "birefringence_at_long_wavelengths": 0.007, "birefringence_at_589_nm": 0.008, "abbe_number": null, "onset_of_direct_absorption_at_1_per_μm_eV": 3.59, "onset_above_band_gap_eV": 1.89, "onset_of_direct_absorption_at_10_per_μm_eV": 5.49, "direct_absorption_at_589_nm_per_μm": 0, "efficiency_of_an_ideal_solar_cell_0.5_μm_thick_by_direct_absorption_percent": 0.3}, "structure": {"cell": {"a": 17.067, "b": 11.383, "c": 7.692, "beta": 101.89}, "sites": [["Ba", "2a", 0, 0, 0], ["Ba", "4i", 0.2641, 0, 0.1312], ["Ba", "8j", 0.1412, 0.2989, 0.2975], ["Fe", "2d", 0, 0.5, 0.5], ["Fe", "4i", 0.1745, 0, 0.5413], ["Fe", "8j", 0.1098, 0.243, 0.7993], ["F", "4i", 0.1133, 0, 0.3025], ["F", "4i", 0.2533, 0, 0.7624], ["F", "4i", 0.4359, 0, 0.6829], ["F", "8j", -0.0004, 0.2053, 0.2026], ["F", "8j", 0.085, 0.3621, 0.6117], ["F", "8j", 0.1087, 0.1233, 0.6111], ["F", "8j", 0.1198, 0.3688, 0.9677], ["F", "8j", 0.134, 0.1304, 0.9958], ["F", "8j", 0.2217, 0.2602, 0.8045], ["F", "8j", 0.2392, 0.1182, 0.4552]], "relaxed_in": "r²SCAN+U (U = 2.5 eV on Fe)", "starting_structure": "a calculated one from the Materials Project"}, "ground_state": {"method": "r²SCAN+U", "program": "dft", "energy_above_hull_meV_per_atom": 0, "magnetic_order": "ferrimagnetic", "kind_of_order_is_decided_in_this_method": false}, "notes_on_the_results": {"notes": ["Every transition is moved up by 0.62 eV, which makes the least direct gap 1.69 eV, as in HSE06. That is also its band gap.", "The transition across r²SCAN+U's least direct gap, at the zone-boundary point k = (1, 0, 0), is forbidden or nearly so: its Kane energy 2|p|²/m is under 0.01 eV. No transition at that point up to 3.0 eV higher has a mean Kane energy of 1 eV.", "Direct absorption that is under 1 per μm, but can still matter in a thick piece, begins at the least direct gap of 1.69 eV.", "Some polarisation reaches 1 per μm at 3.54 eV, but from 3.66 to 3.95 eV none does, and only at 4.48 eV do they all. The first polarisation lies along b and the last at 18° from a, 90° apart. In between, the strongest absorption falls back to 0.00 per μm, at 3.80 eV.", "Up to 9 eV, the mean ε₂, smoothed by 0.1 eV, has peaks of 0.25 at 5.0 eV, 1.3 at 5.9 eV, 0.95 at 7.2 eV and 1.3 at 8.4 eV.", "The mean index rises by 0.0153 from 656 to 486 nm, for an Abbe number of 38.2, which doesn't count, since the crystal absorbs at or near those wavelengths.", "Sunlight (AM1.5G) offers 22.7 mA/cm² above the band gap of 1.69 eV, of which a film 500 nm thick on a mirror, with no reflection at its front, absorbs 0.2. With only the radiative loss of a perfect absorber with that gap, a film's efficiency would be 0.3%.", "A weaker band lies below the main absorption, and the onset at 1 per μm may be either's.", "The remaining notes are on the crystal's structure and ground state.", "The magnetic order is undecided, since the lowest states are too close to rank with confidence."]}, "run_times": {"this_property": ["HSE06 single point with band energies (48 atoms, 12 k-points, bands at 5 k-points, spin-polarised): 64 s on 32 vCPUs (AMD EPYC).", "r²SCAN+U single point with independent-particle optics (48 atoms, 60 k-points, 435 bands, k·p interpolation between the k-points, spin-polarised): 6.2 min on 16 vCPUs (AMD EPYC).", "r²SCAN+U single point with independent-particle optics (48 atoms, 60 k-points, 1 k-point for the optics, 132 empty bands, spin-polarised): 4.3 min on 16 vCPUs (AMD EPYC).", "Together these used 3.4 vCPU-hours."]}}